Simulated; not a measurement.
{"formula": "ScPt6In", "space_group": "P4/mmm", "property": "relaxed structure and formation energy", "method": {"name": "r²SCAN", "program": "our DFT code", "known_error": "On alloys and other crystals with few anions or none in our tests, it missed measured formation enthalpies by 0.05 eV per atom and volumes by 1.5% on average. Its competing phases and elements may have used any of our builds. Put on one zero, their energies agreed within 0.13 meV per atom in nine of ten, but about one magnetic run in fifty ended in another state."}, "notes": ["A learned potential took the relaxation's first steps, and DFT finished it. No distortion of lower symmetry was looked for, except any that an order of spins or orbitals brings, so the crystal may be unstable against one.", "The values with spin–orbit coupling rest on a further run, with no atom moved. All the others leave it out. In our tests on six compounds, our DFT code and VASP differed by 0.01 eV per atom on average in the coupling's effect on the formation energy.", "The hull is built from a list of measured and predicted phases of these elements, in the same method. Most of those were relaxed by a learned potential and then loosely by DFT, which in a few left the potential's cell as it was.", "In our tests the cohesive energies of 22 transition metals missed by 0.4 eV per atom on average, and a compound carries its elements' errors in proportion.", "The states at the Fermi level are averaged over about 0.1 eV.", "A label such as Pt1 counts that element's sites, in the structure's order.", "The formation energy is relative to hcp Sc (ferromagnetic in r²SCAN, unlike the real metal; the moments lower that metal by about 40 meV per Sc atom), fcc Pt and tetragonal In.", "Our list of phases has no other structure of this formula, so none was compared."], "values": {"formation_energy_eV_per_atom": -0.793, "energy_above_hull_meV_per_atom": 0, "cohesive_energy_eV_per_atom": 5.86, "band_gap_eV": 0.0, "states_at_fermi_level_per_eV_per_atom": 0.69, "unenhanced_sommerfeld_coefficient_mJ_per_K2_per_mol_of_atoms": 1.62, "density_g_per_cm3": 17.3, "volume_Å3_per_atom": 15.96, "magnetic_order": "none", "formation_energy_with_spin_orbit_eV_per_atom": -0.758, "band_gap_with_spin_orbit_eV": 0.0, "states_at_fermi_level_with_spin_orbit_per_eV_per_atom": 0.72, "dimensions_of_bonding": 3, "is_polar": false, "nearest_neighbours_Å": {"Pt–Pt": 2.8, "Sc–Pt": 2.8, "Pt–In": 2.83}, "neighbours": {"Sc": "12 Pt (8 at 2.80 and 4 at 2.83 Å) [cuboctahedron]", "Pt1": "8 Pt at 2.80 Å and 4 Sc at 2.83 Å [cuboctahedron]", "Pt2": "4 In at 2.83 Å and 8 Pt at 2.85 Å [cuboctahedron]", "Pt3": "2 Sc at 2.80 Å, 8 Pt (2 at 2.80, 4 at 2.83 and 2 at 2.85 Å) and 2 In at 2.85 Å [cuboctahedron]", "In": "12 Pt (4 at 2.83 and 8 at 2.85 Å) [cuboctahedron]"}, "shortest_distances_of_other_pairs_Å": {"Sc–In": 3.99, "Sc–Sc": 4.0, "In–In": 4.0}, "lowest_mixture_of_other_formulas": [{"formula": "Sc2Pt9In", "space_group": "P4/mmm", "share_of_atoms": 0.5, "formation_energy_eV_per_atom": -0.899, "structure_is_from": "Alexandria"}, {"formula": "ScPt9In2", "space_group": "P4/mmm", "share_of_atoms": 0.5, "formation_energy_eV_per_atom": -0.672, "structure_is_from": "Alexandria"}], "energy_above_that_mixture_meV_per_atom": -8}, "structure": {"cell": {"a": 3.999, "c": 7.984}, "sites": [["Sc", "1a", 0, 0, 0], ["Pt", "1c", 0.5, 0.5, 0], ["Pt", "1d", 0.5, 0.5, 0.5], ["Pt", "4i", 0, 0.5, 0.2458], ["In", "1b", 0, 0, 0.5]], "relaxed_in": "r²SCAN", "before_relaxation": {"source": "a calculated one from the Alexandria database", "space_group": "P4/mmm", "cell": {"a": 4.03, "c": 8.053}, "sites": [["Sc", "1a", 0, 0, 0], ["Pt", "1c", 0.5, 0.5, 0], ["Pt", "1d", 0.5, 0.5, 0.5], ["Pt", "4i", 0, 0.5, 0.2453], ["In", "1b", 0, 0, 0.5]]}}, "notes_on_the_results": {"notes": ["The relaxed crystal is itself among the listed phases, one from Alexandria.", "No lower state came from starting with parallel or opposed spins."]}, "run_times": {"relaxation_and_ground_state": ["The learned potential PET-MAD, first guess at the structure, which DFT may not use (8 atoms): 11 s on 4 vCPUs (AMD EPYC).", "Our DFT code, r²SCAN single point, 12 runs (8 atoms): from 8 s (294 k-points, light settings) to 25 s (294 k-points, spin-polarised, light settings) on 4 vCPUs (Intel Xeon), summing to 3.6 min.", "Our DFT code, r²SCAN relaxation (8 atoms, 294 k-points, 5 steps): 24 s on 4 vCPUs (Intel Xeon).", "Our DFT code, r²SCAN relaxation (8 atoms, 648 k-points, 4 steps): 8 s on 16 vCPUs (Intel Xeon).", "Our DFT code, r²SCAN single point with band energies (8 atoms, 384 k-points, bands at 178 k-points): 24 s on 4 vCPUs (Intel Xeon).", "Our DFT code, r²SCAN single point with density of states (8 atoms, 144 k-points, 1,152-point k-mesh for the density of states): 29 s on 4 vCPUs (Intel Xeon).", "Our DFT code, r²SCAN+SOC single point with density of states (8 atoms, 144 k-points, 1,152-point k-mesh for the density of states): 35 s on 16 vCPUs (Intel Xeon).", "Together these used 32 vCPU-minutes."]}}